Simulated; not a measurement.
{"formula": "V3Ni4Si4", "space_group": "Immm", "property": "altermagnetism and spin splitting", "method": {"name": "r²SCAN", "program": "dft", "known_error": "Its classing of a given order agreed with a second analysis for all 137 antiferromagnets in our tests, so it is as sure as the calculated order and structure."}, "notes": ["The remaining notes are on the crystal's structure and ground state.", "r²SCAN can give a metal moments that are too large, or that the real one lacks, and can choose the wrong order."], "caution": "The crystal's structure or ground state is in some doubt; see the notes after the results.", "values": {"is_altermagnet": false, "largest_spin_moment_within_a_sphere_μB": 1.97}, "structure": {"cell": {"a": 3.616, "b": 6.351, "c": 11.891}, "sites": [["V", "2a", 0, 0, 0], ["V", "4j", 0.5, 0, 0.3789], ["Ni", "8l", 0, 0.3049, 0.3249], ["Si", "4h", 0, 0.188, 0.5], ["Si", "4i", 0, 0, 0.2228]], "relaxed_in": "r²SCAN", "starting_structure": "a calculated one from the Alexandria database"}, "ground_state": {"method": "r²SCAN", "program": "dft", "energy_above_hull_meV_per_atom": 54, "magnetic_order": "antiferromagnetic"}, "notes_on_the_results": {"notes": ["In the calculated order, spins are parallel out to 2.88 Å, and opposed in all of the V1–V2 pairs at 3.49 Å and in all of the V1–V1 pairs at 3.62 Å. An element's sites are numbered as they come in the structure. The real crystal's pattern can be another.", "It isn't an altermagnet, since a translation takes one spin's atoms to the other's, which makes the two spins' bands the same at every k-point. None of the orders that were searched is one.", "The remaining notes are on the crystal's structure and ground state.", "In its magnetic order, a distortion strains the crystal by up to 0.7% and shifts atoms by up to 0.01 Å, which is averaged out in the structure that is given."]}}